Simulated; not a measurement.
{"formula": "Nb5Si3B", "space_group": "P6_3/mcm", "property": "electron–phonon coupling and superconductivity", "method": {"name": "Harmonic phonons and their coupling to the electrons by linear response in r²SCAN, without spin–orbit coupling, and then the isotropic Eliashberg equations, with an assumed μ* of 0.13, the conventional value (arXiv:cond-mat/9604124), which we take at the phonons' root mean square energy", "program": "dft", "known_error": "In our tests on 39 superconductors it gave 0.3 to 5.5 times the measured transition temperature, and typically 1.3 times, on 20 its λ was typically 1.5 times the value inferred from experiment, and a few metals that hardly superconduct, or don't, got transitions of up to 12 K."}, "notes": ["The mesh of phonons stands for a supercell 15 Å wide. The electrons' smearing of 0.4 eV, with which the phonons were calculated, can hide a weak charge-density wave. For the sums over the Fermi surface, the phonons and their coupling were interpolated onto a much denser mesh.", "Our own script gets the gap at 0 K, which is Δ and not 2Δ, from the isotropic transition by Mitrović's fit, the coherence length from that gap, and the penetration depth from λ and the plasma energy, as means over directions for a crystal without defects."], "structure": {"cell": {"a": 7.639, "c": 5.262}, "sites": [["Nb", "4d", "1/3", "2/3", 0], ["Nb", "6g", 0.2473, 0, 0.25], ["Si", "6g", 0.5978, 0, 0.25], ["B", "2b", 0, 0, 0]], "relaxed_in": "r²SCAN", "starting_structure": "a calculated one from the Materials Project"}, "values": {"electron_phonon_coupling_lambda": 0.47, "lambda_by_the_element_that_moves": {"Nb": 0.33, "Si": 0.1, "B": 0.04}, "three_lowest_branches_share_of_lambda_percent": 7, "most_strongly_coupled_share_of_the_zone_that_gives_half_of_lambda_percent": 43, "superconducting_temperature_K": 1.3, "superconducting_temperature_at_other_mu_star_K": {"0.10": 2.5, "0.16": 0.62}, "superconducting_temperature_anisotropic_K": 1.4, "superconducting_temperature_by_mcmillans_formula_K": 1.5, "superconducting_temperature_by_allen_and_dynes_formula_K": 1.5, "superconducting_gap_meV": 0.2, "gap_spread_percent": 29, "london_penetration_depth_nm": 67, "coherence_length_nm": 270, "sommerfeld_coefficient_with_phonon_enhancement_mJ_per_K2_per_mol_of_formula_units": 15, "states_of_both_spins_at_fermi_level_per_eV_per_atom": 0.47, "plasma_energy_eV": 3.6, "root_mean_square_fermi_speed_1e6_m_per_s": 0.39, "coupling_weighted_logarithmic_mean_phonon_energy_meV": 25, "coupling_weighted_root_mean_square_phonon_energy_meV": 31, "lambda_times_mean_square_phonon_energy_meV2": 460, "phonon_energy_below_which_half_of_lambda_lies_meV": 22, "highest_phonon_energy_meV": 75}, "ground_state": {"method": "r²SCAN", "program": "dft", "energy_above_hull_meV_per_atom": 0, "magnetic_order": "none"}, "notes_on_the_results": {"notes": ["The anisotropic transition temperature is from equations that let the gap vary over the Fermi surface, and follow the density of states away from the Fermi level. At a quarter of that temperature, the middle 90% of the states at the Fermi level have gaps of 0.18 to 0.24 meV, a spread of 29% of their mean.", "With an eighth of the points on the mesh for the Fermi surface, λ comes out 8% lower, and the transition 0.5 K lower. That is usually mostly the coarser mesh's own error, and no error bar. The full mesh's density of states is within 3% of the converged one. The phonons' own mesh wasn't refined. At q = (0, 0, 0.5) and q = (0.5, 0, 0.5) in the reciprocal axes of the cell that is given, where a distortion would double the primitive cell, the phonons are merely interpolated, so an instability there could be missed."]}, "run_times": {"this_property": ["r²SCAN single point (18 atoms, 45 k-points): 10 s on 4 vCPUs (AMD EPYC).", "r²SCAN single point (18 atoms, 490 k-points): 9 s on 16 vCPUs (AMD EPYC).", "r²SCAN relaxation (18 atoms, 175 k-points, 2 steps): 8 s on 16 vCPUs (AMD EPYC).", "r²SCAN DFPT electron–phonon coupling with its ground state, Boltzmann resistivity and Eliashberg equations (18 atoms, 96 k-points, 12-point q-mesh, 2,592-point fine k- and q-mesh): 3.3 h on 60 vCPUs (AMD EPYC).", "Together these used 196 vCPU-hours."]}}